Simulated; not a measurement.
{"subject": "Segregation of Cl in place of Ti to the (113) twin boundary of TiSi2 (C54)", "series": ["Guests in place of Ti at the (113) twin boundary of TiSi2 (C54), in which the guest changes", "Cl in place of Ti at the grain boundaries of TiSi2 (C54), in which the boundary changes"], "method": "Plane-wave PAW r²SCAN, at a cutoff of 360 eV, with no spin–orbit coupling, zero-point energy or entropy. The periodic cell has 144 sites and one guest for every 0.72 nm² of the boundary, 8.3 Å from its images. Its size is fixed, and its second boundary, whose atoms are held, is 14.3 Å away. The learned potential PET-MAD proposed forms at the boundary from 43 starts. r²SCAN relaxed 5 of those forms, mostly the likeliest to be lowest. The perfect crystal, in a cell of 96 sites, was searched likewise. Throughout, the perfect crystal included, the guest replaces one Ti atom. It may prefer another sort of site, which isn't compared here. A guest beside a vacancy wasn't tried, and a large one may lie lower there. Relaxations ran to 0.015 eV/Å, looser than the program's default, on 5 k-points with a Gaussian smearing of 0.25 eV. Each energy is a single point on 28 k-points, at a smearing of 0.15 eV, with a search for lower electronic states, extrapolated to no smearing. In those the program solves a few k-points and interpolates to the rest, which isn't its default, and the search's trials take a coarser mesh. The other cells' meshes are about as dense. The other methods are such single points on r²SCAN's lowest structures, scaled to their own volume of TiSi2: PBEsol (390 eV, lengths × 0.996) and RPBE (390 eV, lengths × 1.0114). Neighbours are an element's atoms up to 1.25 times as far as its nearest. A segregation energy is a form's energy less that of the guest's lowest form in the perfect crystal, so a negative one means that the boundary binds it. Whether the guest would dissolve or precipitate isn't tested.", "known_errors": "In our tests on 6 cases in conducting compounds, twice the area moved the lowest segregation energy by 0.03 eV on average (3% of the mean size, and at most 0.05 eV), and the change in the work of separation by 0.02 eV on average (2% of the mean size, and at most 0.03 eV). Harder searches on other potentials found a form over 0.05 eV lower, in the bulk or at the boundary, in 1 of 20 random cases, and on the faces in 1 of 20. The wider cells were of NiAl, RuAl and TiN, the searches were in those, ZrN and TaN, and neither had a silicide or an antisite.", "lab_check": "Too few measurements could be compared to pass or fail our segregation energies in conducting compounds. Against the only one, a loosely measured free energy in NiAl, r²SCAN bound the guest too strongly, by 438% of the measured size.", "clean_boundary": {"method": "r²SCAN", "crystal": "C54", "disorientation_deg": 68.98, "energy_J_m2": 1.369, "excess_volume_A": 0.21, "work_of_separation_J_m2": 2.84, "roomiest_hole_radius_A": 2.13, "roomiest_hole_radius_in_the_bulk_A": 1.74, "repeat_in_coincidence_cells": 1, "found_by": "A search of 7,218 trials on interatomic potentials, ranked by the learned PET-MAD, varied the grains' slide, the boundary's number of atoms and its repeat, at the crystal's composition. r²SCAN relaxed the lowest candidates, and this is the lowest of those that ended soundly, or the simplest that ties with it. Another form lies within 3% of its energy."}, "in_the_perfect_crystal": [{"form": "in place of Ti", "r²SCAN": {"site_without_the_guest": {"neighbours": "10 Si at a mean 2.67 Å and 4 Ti at a mean 3.19 Å", "Voronoi_volume_A3": 14.0}, "guest_off_that_site_A": 1.08, "guest_to_neighbours_A": {"Si": [2.23, 2.23], "Ti": [2.61, 2.61]}, "guest_Voronoi_volume_A3": 16.1, "largest_move_of_the_host_A": 0.53, "guest_Bader_charge_e": -0.97}}], "at_the_boundary": [{"form": "in place of Ti, on the plane", "such_places_per_nm2": 2.79, "r²SCAN": {"site_without_the_guest": {"neighbours": "8 Si at a mean 2.63 Å and 4 Ti at a mean 3.24 Å", "Voronoi_volume_A3": 15.1}, "guest_off_that_site_A": 1.46, "guest_to_neighbours_A": {"Ti": [2.45, 2.52], "Si": [2.65, 2.75, 2.84, 2.97, 3.0, 3.11, 3.16]}, "guest_Voronoi_volume_A3": 18.2, "largest_move_of_the_host_A": 1.24, "guest_Bader_charge_e": -0.74, "segregation_energy_eV": -3.09}}, {"form": "in place of Ti, 0.6 Å from the plane (the roomiest site)", "such_places_per_nm2": 2.79, "r²SCAN": {"site_without_the_guest": {"neighbours": "8 Si at a mean 2.66 Å and 5 Ti at a mean 3.24 Å", "Voronoi_volume_A3": 15.9}, "guest_off_that_site_A": 1.03, "guest_to_neighbours_A": {"Ti": [2.37, 2.43], "Si": [2.83, 2.87, 2.87, 2.96, 3.17, 3.26, 3.29, 3.32, 3.42]}, "guest_Voronoi_volume_A3": 18.3, "largest_move_of_the_host_A": 1.25, "guest_Bader_charge_e": -0.76, "segregation_energy_eV": -2.61}}, {"form": "off its site, 0.5 Å from the plane, with one Ti site left empty 1.9 Å away", "such_places_per_nm2": 2.79, "r²SCAN": {"site_without_the_guest": {"neighbours": "10 Si at a mean 2.67 Å and 3 Ti at a mean 3.16 Å", "Voronoi_volume_A3": 14.3}, "guest_off_that_site_A": 1.86, "guest_to_neighbours_A": {"Ti": [2.32, 2.42], "Si": [2.54, 2.57, 2.7, 2.91, 2.95, 3.07]}, "guest_Voronoi_volume_A3": 16.9, "largest_move_of_the_host_A": 1.27, "guest_Bader_charge_e": -0.81, "segregation_energy_eV": -2.13}}, {"form": "in place of Ti, 0.2 Å from the plane", "such_places_per_nm2": 2.79, "r²SCAN": {"site_without_the_guest": {"neighbours": "10 Si at a mean 2.72 Å and 4 Ti at a mean 3.29 Å", "Voronoi_volume_A3": 15.3}, "guest_off_that_site_A": 1.04, "guest_to_neighbours_A": {"Si": [2.25, 2.8], "Ti": [2.53]}, "guest_Voronoi_volume_A3": 17.8, "largest_move_of_the_host_A": 0.92, "guest_Bader_charge_e": -0.83, "segregation_energy_eV": -1.96}}, {"form": "in place of Ti, 2.0 Å from the plane (the tightest site)", "such_places_per_nm2": 2.79, "r²SCAN": {"site_without_the_guest": {"neighbours": "10 Si at a mean 2.65 Å and 4 Ti at a mean 3.19 Å", "Voronoi_volume_A3": 13.8}, "guest_off_that_site_A": 1.17, "guest_to_neighbours_A": {"Si": [2.27], "Ti": [2.53, 2.9]}, "guest_Voronoi_volume_A3": 19.4, "largest_move_of_the_host_A": 1.47, "guest_Bader_charge_e": -0.8, "segregation_energy_eV": -1.01}}], "lowest_form": {"segregation_energy_eV": {"r²SCAN": -3.09, "PBEsol": -2.83, "RPBE": -2.82}, "agreement": "The methods agree on the sign. In r²SCAN, PBEsol and RPBE the boundary binds the guest. They span 0.27 eV, or 9% of the largest."}, "cohesion": {"method": "The cell is parted at a weak cut, though not the weakest, by 13 Å of vacuum, with a dipole correction, and relaxed. The change in the work of separation is the guest's energy on the faces less that in its lowest form at the boundary (Rice and Wang's measure), so a positive one strengthens it and a negative one embrittles it. This is ideal brittle parting, with no plasticity, and it matters only as far as the guest gathers there. r²SCAN relaxed 4 of the potential's forms on the faces.", "lab_check": "Too few measurements could be compared to pass or fail our changes to cohesion in conducting compounds. r²SCAN had the right sign for 0 of 2 guests that mechanical tests find to strengthen NiAl's boundaries, or for 2 of 2 with the guest left where the cut finds it. No other compound was checked.", "doubts": ["Some of these results are doubtful; see the notes after them."], "with_the_guest_in_its_lowest_form_on_or_just_under_either_face": {"form": "0.8 Å beyond the outermost plane of a face that ends in Si, with one Ti site left empty 2.8 Å away", "r²SCAN": {"site_without_the_guest": {"neighbours": "6 Si at a mean 2.63 Å and 2 Ti at a mean 3.12 Å"}, "guest_off_that_site_A": 2.8, "guest_to_neighbours_A": {"Si": [2.22], "Ti": [2.5]}, "largest_move_of_the_host_A": 1.62, "guest_Bader_charge_e": -0.75, "change_in_work_function_eV": 0.36, "segregation_energy_eV": -7.11}, "change_in_work_of_separation_eV_per_guest": {"r²SCAN": -4.03, "PBEsol": -3.87, "RPBE": -3.97}, "at_this_coverage": {"r²SCAN": {"J_m2": -0.9, "percent_of_the_clean_work": -31.8}}, "agreement": "The methods agree on the sign. In r²SCAN, PBEsol and RPBE it lowers the work of this parting, which may not be the easiest. They span 0.16 eV, or 4% of the largest."}, "with_the_guest_left_where_that_cut_finds_it": {"form": "1.5 Å beyond the outermost plane of a face that ends in Si, with one Ti site left empty 2.8 Å away", "r²SCAN": {"site_without_the_guest": {"neighbours": "7 Si at a mean 2.66 Å and 3 Ti at a mean 3.19 Å"}, "guest_off_that_site_A": 2.84, "guest_to_neighbours_A": {"Si": [2.09]}, "largest_move_of_the_host_A": 0.44, "guest_Bader_charge_e": -0.8, "change_in_work_function_eV": 0.28, "segregation_energy_eV": -5.26}, "change_in_work_of_separation_eV_per_guest": {"r²SCAN": -2.17, "PBEsol": -2.12, "RPBE": -2.38}, "at_this_coverage": {"r²SCAN": {"J_m2": -0.49, "percent_of_the_clean_work": -17.1}}, "agreement": "The methods agree on the sign. In r²SCAN, PBEsol and RPBE it lowers the work of this parting, which may not be the easiest. They span 0.26 eV, or 11% of the largest."}, "notes_on_the_results": {"doubts": ["A form on the faces that relaxed about 0.7 eV lower isn't counted, since in it the guest and another defect lie apart.", "So its faces are metastable, and the value of a guest that disturbs them is unsure by up to about 0.5 eV."]}}, "structure": {"about": "The lowest form at the boundary, relaxed in r²SCAN, in Å, from the guest outwards. The boundary is normal to z.", "cell": [[9.515, 0.0, 0.0], [3.6, 7.522, 0.0], [0.0, 0.0, 28.52]], "atoms": "Cl 0.00 0.00 0.00; Ti -0.19 -1.93 1.48; Ti -1.23 0.85 2.03; Si 2.24 -1.16 0.82; Si 1.11 2.16 1.28; Si -2.43 1.46 -0.28; Si -2.64 -1.07 0.85; Si -1.63 -1.51 -2.01; Si 0.97 1.99 -2.18; Si 1.11 -0.31 2.94; Ti -1.53 0.94 -2.85; Si 3.29 0.71 -0.45; Si -1.13 3.16 0.75; Si 0.88 -0.17 -3.51; Si -1.20 3.13 -1.58; Si 0.92 -2.47 -2.61; Ti 3.39 0.84 2.02; Ti 2.16 -3.40 -0.41; Si 3.34 -1.52 -1.76; Ti -3.89 -0.34 -1.21; Si -1.36 -1.41 3.65; Ti -2.61 -3.36 -0.45; Ti 1.00 2.10 3.81; Ti 3.32 0.92 -2.90; Si 2.26 -3.24 2.28; Si -2.54 -3.15 2.28; Si 3.35 3.18 0.69; Si -1.42 3.21 3.14; Si -3.74 -0.26 2.87; Si -1.34 0.91 4.61; Si -1.49 -1.32 -4.48; Si 3.43 3.15 -1.57; Si -0.24 2.69 -4.27; Si 3.36 -1.41 3.63; Ti 1.01 -2.54 4.42; Ti -1.50 -3.65 -3.51; Si -3.92 -2.46 -2.67; Si -3.83 -0.20 -3.73; Si 0.95 -0.19 5.41; Ti -4.93 -2.02 1.49; Si 3.19 -1.28 -4.37; Si 3.35 3.21 3.13; Si 2.03 1.59 -5.01; Ti -3.75 2.09 3.82; Ti 0.87 -2.44 -5.19; Si 3.42 0.92 4.61; Ti -0.29 0.45 -5.79; Si -2.70 1.61 -5.03; Si 5.50 2.09 1.31; Ti -3.76 -2.52 4.43; Si 5.62 2.06 -2.22; Ti -1.40 -1.32 6.17; Si -1.39 -3.68 5.24; Si -0.22 2.73 5.96; Si -3.80 -0.18 5.39; Si 4.48 2.72 -4.31; Si 2.10 -0.69 -6.56; Ti -3.88 -2.46 -5.23; Si -2.67 -0.68 -6.59; Ti 3.36 -1.32 6.17; Si -1.47 -3.61 -6.03; Ti 2.18 1.58 6.74; Ti 4.44 0.46 -5.81; Si -0.33 2.81 -6.78; Ti -2.58 1.58 6.74; Si 0.99 -2.48 6.97; Si -0.18 0.43 7.54; Si -0.33 -1.79 -7.34; Si 4.53 2.73 5.96; Ti 2.08 1.67 -7.56; Ti -6.24 -3.66 -3.48; Ti -2.68 1.67 -7.56; Si -3.76 -2.48 6.97; Si -0.27 0.52 -8.34; Si 2.13 -0.68 8.29; Si 4.44 2.81 -6.79; Si -1.46 -3.59 7.74; Si -2.64 -0.68 8.29; Si 4.58 0.44 7.53; Si -6.15 -3.68 5.26; Ti 2.06 -2.95 -8.14; Ti -0.21 2.78 8.50; Ti -2.70 -2.95 -8.14; Si -5.11 -1.78 -7.34; Ti -0.24 -1.82 9.10; Si 2.06 -0.58 -9.06; Si -6.23 -3.59 -6.02; Si -2.69 -0.58 -9.07; Si 4.49 0.52 -8.35; Si -1.45 3.43 -8.92; Si 2.19 1.63 9.28; Si -2.56 1.63 9.28; Si 0.86 2.34 -9.69; Ti 4.55 2.78 8.50; Ti -0.33 -1.74 -9.88; Si -0.27 0.54 10.05; Si 3.30 3.44 -8.92; Ti -4.99 -1.82 9.10; Si -6.21 -3.59 7.74; Si 2.16 -2.98 9.91; Si -2.60 -2.99 9.91; Ti -1.48 1.16 -10.51; Si 4.49 0.54 10.05; Ti 2.16 -0.64 10.81; Ti 3.27 1.16 -10.51; Ti -2.60 -0.64 10.81; Si 0.93 0.03 -11.17; Si 2.07 -2.82 -10.67; Ti -5.09 -1.74 -9.88; Si -1.45 3.43 10.62; Si -2.69 -2.83 -10.67; Si 5.62 2.34 -9.69; Si 3.31 3.43 10.61; Ti 0.96 2.33 11.42; Si -3.83 0.03 -11.17; Si -0.24 -1.83 11.66; Si -1.49 3.52 -11.42; Si -1.51 -1.03 -12.05; Si -1.45 1.17 12.21; Si 3.27 3.52 -11.42; Ti 0.83 2.39 -12.22; Si 3.24 -1.03 -12.05; Si 3.30 1.17 12.21; Si 0.78 0.09 12.70; Si -4.99 -1.83 11.66; Ti 5.71 2.33 11.42; Si 2.00 -2.79 12.56; Ti 0.88 -2.28 -12.85; Si -2.76 -2.79 12.56; Si -3.97 0.09 12.70; Si -1.44 1.23 -13.19; Si 0.99 0.14 -13.56; Ti -3.88 -2.28 -12.85; Ti 5.59 2.39 -12.22; Si 3.31 1.23 -13.19; Ti -1.42 3.49 13.14; Si -1.52 -3.18 -13.38; Ti -1.46 -0.98 13.84; Ti 3.34 3.49 13.14; Si -3.77 0.14 -13.56; Si 0.93 2.54 13.84; Si 3.23 -3.18 -13.38; Ti 3.30 -0.98 13.84; Si 5.69 2.54 13.84"}, "run_times": ["relaxations with the learned potential PET-MAD, which propose the guest's sites, 3 runs (96 to 144 atoms): 111 to 479 s each on 16 vCPUs (AMD EPYC, Intel Xeon).", "r²SCAN relaxation, 30 runs (96 to 144 atoms): 70 to 1,267 s each on 8 vCPUs (AMD EPYC, Intel Xeon).", "r²SCAN single point, with a search for lower electronic states, in the DFT code, 2 runs (96 atoms): 278 to 284 s each on 8 vCPUs (AMD EPYC).", "PBEsol stresses of the perfect crystal, for its lattice, in the DFT code (6 atoms): 76 s on 16 vCPUs (AMD EPYC).", "PBEsol single point, with a search for lower electronic states, in the DFT code, 2 runs (96 atoms): 174 to 201 s each on 8 vCPUs (AMD EPYC).", "RPBE stresses of the perfect crystal, for its lattice, in the DFT code (6 atoms): 59 s on 16 vCPUs (AMD EPYC).", "RPBE single point, with a search for lower electronic states, in the DFT code, 2 runs (96 atoms): 169 to 203 s each on 8 vCPUs (AMD EPYC).", "r²SCAN single point, with a search for lower electronic states, in the DFT code, 3 runs (144 atoms): 31 to 61 s each on one H200.", "r²SCAN single point, with a search for lower electronic states, in the DFT code, 5 runs (144 atoms): 345 to 556 s each on 16 vCPUs (AMD EPYC, Intel Xeon).", "PBEsol single point, with a search for lower electronic states, in the DFT code, 2 runs (144 atoms): 290 to 323 s each on 16 vCPUs (AMD EPYC).", "RPBE single point, with a search for lower electronic states, in the DFT code, 2 runs (144 atoms): 270 to 367 s each on 16 vCPUs (AMD EPYC).", "r²SCAN single point, with a search for lower electronic states, in the DFT code (144 atoms): 60 s on one H100.", "PBEsol single point, with a search for lower electronic states, in the DFT code, 3 runs (144 atoms): 24 to 30 s each on one H200.", "RPBE single point, with a search for lower electronic states, in the DFT code, 3 runs (144 atoms): 24 to 31 s each on one H200."]}